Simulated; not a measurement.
{"formula": "TlUO3F", "space_group": "P2_1/m", "property": "refractive index and optical absorption", "method": {"name": "r²SCAN with spin–orbit coupling, by independent particles, with the shift that would give HSE06's gap without the coupling, and without excitons, local fields or phonons", "program": "dft", "known_error": "In our tests it missed 15 measured gaps of compounds of Tl, Pb or Bi by 0.4 eV on average, mostly too low, and eight refractive indices were 4% too high."}, "notes": ["Each transition is smeared by 0.1 eV, which limits how well an onset is placed.", "In our tests on five halides of Tl or Pb, HSE06's gap with the coupling was 0.4 to 1.0 eV narrower than the measured one.", "The remaining notes are on the crystal's structure and ground state.", "Where empty 5f levels set the gap, that in r²SCAN can be far narrower than a hybrid functional's, and we haven't tested it against measurement.", "With spin–orbit coupling a gap in r²SCAN is usually too narrow, so it needn't be nearer the real one than the gap without."], "caution": "Some of these results are doubtful; see the notes after them.", "values": {"refractive_index_at_long_wavelengths": 2.08, "electronic_permittivity": 4.31, "refractive_index_at_589_nm": 2.15, "refractive_index_at_589_nm_by_polarisation": {"at 56° from c": 2.1, "along b": 2.13, "at 19° from a": 2.23}, "birefringence_at_long_wavelengths": 0.149, "birefringence_at_589_nm": 0.131, "abbe_number": 19, "onset_of_direct_absorption_at_1_per_μm_eV": 3.34, "onset_above_band_gap_eV": 0.1, "onset_of_direct_absorption_at_10_per_μm_eV": 3.83, "direct_absorption_at_589_nm_per_μm": 0, "efficiency_of_an_ideal_solar_cell_0.5_μm_thick_by_direct_absorption_percent": 2.0}, "structure": {"cell": {"a": 7.297, "b": 4.115, "c": 8.337, "beta": 127.24}, "sites": [["Tl", "2e", 0.2446, 0.25, 0.2543], ["U", "2e", 0.2767, 0.25, 0.7744], ["O", "2e", 0.085, 0.25, 0.8505], ["O", "2e", 0.4514, 0.25, 0.6813], ["O", "2e", 0.5697, 0.25, 0.1059], ["F", "2e", 0.9775, 0.25, 0.4115]], "relaxed_in": "r²SCAN", "starting_structure": "a calculated one, made by putting other elements into a structure from the Materials Project or the Crystallography Open Database and relaxing it with the learned potential PET-OMat"}, "ground_state": {"method": "r²SCAN", "program": "dft", "energy_above_hull_meV_per_atom": 0, "magnetic_order": "none"}, "notes_on_the_results": {"notes": ["Every transition is moved up by 1.53 eV, which without the coupling would make the least direct gap 3.64 eV, as in HSE06. The coupling narrows r²SCAN's least direct gap by 0.39 eV, to 1.72 eV, which the shift makes 3.25 eV. It narrows r²SCAN's band gap by 0.39 eV, and the same change turns the 3.64 eV in HSE06 into 3.25 eV.", "Some polarisation reaches 1 per μm at 3.27 eV, and at 3.62 eV all of them do, a spread of 0.35 eV. The first polarisation lies at 62° from c and the last at 20° from a, 85° apart.", "Up to 10 eV, the mean ε₂, smoothed by 0.1 eV, has peaks of 2.1 at 4.1 eV, 3.6 at 6.7 eV, 4.5 at 8.1 eV and 4.1 at 8.9 eV.", "Without the coupling, by the same functional and shift, absorption would reach 1 per μm at 3.66 eV, which is 0.02 eV above its band gap of 3.64 eV; the spread between polarisations would be 0.49 eV; the index at 589 nm would be 2.14; the Abbe number would be 20.4; a film's efficiency would be 0.7%.", "With an empty 5f shell, the real absorption can begin far under HSE06's gap. UO₃'s begins about 1 eV under it (Wei et al., Chem. Sci. 16, 6744, 2025), and uranyl salts absorb from 2.5 eV (Skrodzki et al., Sci. Rep. 8, 11629, 2018), though our HSE06 gives UO₂F₂ a gap of 5.0 eV. r²SCAN misplaces the f levels of uranium, so the transitions from or to them are unreliable.", "A uranyl group also absorbs light from about 2.5 eV (Skrodzki et al., 2018, Sci. Rep. 8, 11629), by an excitation within the group, which a band gap leaves out.", "The remaining notes are on the crystal's structure and ground state.", "The crystal's relaxation moved far from the starting structure."]}, "run_times": {"this_property": ["r²SCAN single point, 2 runs (12 atoms): 15 s (54 k-points) and 34 s (200 k-points) on 4 vCPUs (Intel Xeon).", "HSE06 single point with band energies (12 atoms, 54 k-points, bands at 8 k-points): 2.1 min on 16 vCPUs (Intel Xeon).", "r²SCAN+SOC single point with band energies (12 atoms, 54 k-points, with a search for the band edges over many further k-points): 16 s on 16 vCPUs (Intel Xeon).", "r²SCAN+SOC single point with independent-particle optics (12 atoms, 80 k-points, 2,160-point k-mesh for the optics, 130 empty bands): 42 min on 32 vCPUs (Intel Xeon).", "r²SCAN single point with independent-particle optics (12 atoms, 80 k-points, 2,160-point k-mesh for the optics, 117 bands): 58 s on 16 vCPUs (Intel Xeon).", "r²SCAN single point with independent-particle optics (12 atoms, 96 k-points, 48-point k-mesh for the optics, 117 bands, k·p interpolation between the k-points): 1.9 min on 4 vCPUs (Intel Xeon).", "Together these used 23 vCPU-hours."]}}